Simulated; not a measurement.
{"step": "Mo(C6H6)* → Mo* + C6H6*", "abbreviations": {"C6H6": "benzene, C6H6"}, "face": "Mo(110)", "about": "Part of a network of reactions for the thermal atomic layer deposition of Mo on itself. The slab was cut from the crystal at rev-vdW-DF2's lattice (a = 3.149 Å), and is 6.7 Å thick, with its lowest 50% of atoms held. In rev-vdW-DF2's tests of this slab with Cl, CO and an adatom, a finer k-mesh than the energies' moved an energy of adsorption by up to 0.03 eV (1.5%), a wider cell (where the site was the same) by 0.02 eV (0.8%), and more held layers by 0.02 eV (0.9%), where the percentages are of those energies' mean size. ", "method": "Plane-wave PAW DFT in our DFT code. rev-vdW-DF2 made the structures and vibrations, from starts that learned potentials proposed, and r²SCAN+rVV10, optB88-vdW and RPBE are single points on those structures. optB88-vdW is close kin to rev-vdW-DF2, so their agreement shows little, and RPBE has no dispersion, so it binds large fragments too weakly. A star marks what is adsorbed. Each fragment is alone in its cell on a clean face, where a film that grows is crowded and rough. Energies are electronic, with no zero-point energy unless they say so. The slab is Mo64, with its lowest 32 atoms held, in a cell of 1.12 nm² by 22.5 Å, with a dipole correction. Its k-mesh is 2×2 shifted for structures and 3×3 for energies, which are extrapolated from a Gaussian smearing of 0.2 eV. Each energy had a search for lower electronic states. rev-vdW-DF2's also tested for a magnet, and the other methods have spin only where it found one. Wavenumbers are with the slab held still, so by the reduced mass the stretch of a bond to one of its atoms is too low, by up to about half where that atom is much the lighter. Reactants and products are each at their lowest found, and apart, from runs that aren't among those timed here. Atoms count as bonded within 1.22 times the sum of their covalent radii plus 0.1 Å, and hollows of different stacking aren't told apart.", "search": "The learned potential PET-MAD began 32 scans, and refined the lowest, which it also tried at 24 other places. Another learned potential climbed from 32 copies of the lowest tops. A second search began from a low pose of Mo(C6H6)* that DFT had relaxed. DFT tried 5 of the lowest paths, and a lower one may exist. Moves between sites and conformers are taken to be faster than the step. One calculator jumped between all these structures, which is the likely cause of any warning on its trajectory's energy.", "known_errors": ["Against 15 barriers of small molecules on Ru, Rh, Ir and NiAl, derived from measurements (three are those of functionals that match molecular beams, one of them RPBE), the mean absolute error was 0.41 eV (46% of the mean size) in rev-vdW-DF2, 0.50 (55%) in r²SCAN+rVV10, 0.35 (39%) in optB88-vdW and 0.16 (18%) in RPBE. On average rev-vdW-DF2 put the 7 from the gas 0.56 eV (77%) too low, the 5 splittings on the surface 0.29 eV (31%) too low and the 3 recombinations 0.28 eV (22%) too high. In rev-vdW-DF2, 29 differences between them of over 0.2 eV (0.87 on average) were 58% off, and 86% had the right sign. So rev-vdW-DF2 missed our pass mark (0.2 eV and 25%, with differences under 50% off and 85% right in sign). RPBE met it. Trends between faces are barely tested. No measured case had a halogen, a precursor or a large ligand, or was on Mo or a silicide.", "In all 26 whole reactions that were checked against tabulated enthalpies (of metal halides, carbonyls and RuO₄), all four methods put the way from the gaseous precursor to the film too far uphill, by a mean 1.6 to 1.9 eV a molecule (47% to 57% of the mean size). Their spread doesn't show this error, and how it's shared among the steps is unknown.", "A random 162 steps were searched again on PET-MAD alone, about three times as hard and from another seed. In rev-vdW-DF2 its top was over 0.1 eV lower (about 14% of a typical barrier) in 24, and that much higher in 11. Only 10 of the lower ones were converged saddles that lead to the products, and those were at most 0.5 eV lower.", "As a test of the program alone, VASP made r²SCAN+rVV10 single points on the same structures for 1099 steps of smaller fragments without spin. Its barriers differed from our DFT code's by a mean 0.004 eV (0.6% of their mean size), and by at most 0.03."], "outcome": "The top is a saddle that was converged on DFT's forces, with a negative curvature along its mode. DFT relaxations from its two sides gave the structures before and after it. Those could stop at 0.05 eV/Å, so either may be a shelf and no true minimum.", "top_above_the_reactants_eV": {"rev-vdW-DF2": 0.38, "r²SCAN+rVV10": 0.43, "optB88-vdW": 0.31, "RPBE": 0.3, "range": "0.13 eV, 37% of their mean size (0.12 eV without RPBE)"}, "reaction_energy_eV": {"rev-vdW-DF2": 0.02, "r²SCAN+rVV10": 0.02, "optB88-vdW": -0.05, "RPBE": -0.11, "range": "0.13 eV, of values near zero (0.07 eV without RPBE)", "signs": "too near zero to tell"}, "rates": {"about": "By transition-state theory, at kT/h over the highest in free energy of the top and the two sides, with no tunnelling, diffusion or count of equivalent paths. Where two fragments meet, a constant is per site, and is to be multiplied by both coverages. The adsorbate's atoms vibrate harmonically on a rigid slab, with imaginary modes and those under 50 cm⁻¹ raised to that, which understates the entropy of what is loosely bound.", "°C": [200, 300, 400], "forward": {"rev-vdW-DF2_zero_point_change_to_the_top_eV": 0.02, "rev-vdW-DF2_prefactor_over_the_top_at_300_°C_per_s": "8.0e+12", "log10_rate_constant_per_s": {"rev-vdW-DF2": [8.6, 9.4, 10.0], "r²SCAN+rVV10": [8.1, 9.0, 9.6], "optB88-vdW": [9.4, 10.0, 10.5], "RPBE": [9.5, 10.1, 10.6], "range": [1.4, 1.1, 1.0], "range_without_RPBE": [1.3, 1.0, 0.9]}}, "backward": {"rev-vdW-DF2_zero_point_change_to_the_top_eV": 0.0, "rev-vdW-DF2_prefactor_over_the_top_at_300_°C_per_s": "2.8e+12", "log10_rate_constant_per_s": {"rev-vdW-DF2": [8.6, 9.3, 9.8], "r²SCAN+rVV10": [8.2, 8.9, 9.5], "optB88-vdW": [8.7, 9.3, 9.8], "RPBE": [8.0, 8.8, 9.4], "range": [0.7, 0.5, 0.4], "range_without_RPBE": [0.5, 0.4, 0.3]}}}, "in_rev-vdW-DF2": {"apart": {"Mo(C6H6)*": "Mo to 4 Mo; C to 1 Mo (×3); C to 3 Mo; C to 2 Mo (×2)", "Mo*": "Mo to 4 Mo", "C6H6*": "C to 2 Mo (×2); C to 1 Mo (×3); C to 3 Mo"}, "along_the_path": {"before": {"eV_against_the_top_on_the_structures_mesh": -0.38, "parting_Mo1–C10_Å": 2.46, "bonded": "Mo to 4 Mo; C to 1 Mo (×3); C to 3 Mo; C to 2 Mo (×2)"}, "top": {"eV_against_the_top_on_the_structures_mesh": 0.0, "parting_Mo1–C10_Å": 3.29, "bonded": "Mo to 4 Mo; C to 2 Mo (×3); C to 1 Mo (×3)"}, "after": {"eV_against_the_top_on_the_structures_mesh": -0.09, "parting_Mo1–C10_Å": 3.68, "bonded": "Mo to 4 Mo; C to 2 Mo (×4); C to 1 Mo (×2)"}}, "at_the_top": {"bonds_to_the_slab_Å": {"Mo1–Mo(s)": [2.4, 2.4, 2.66, 2.91], "C2–Mo(s)": [2.45, 2.59], "C4–Mo(s)": [2.37, 2.56], "C6–Mo(s)": [2.22], "C8–Mo(s)": [2.59, 2.62], "C10–Mo(s)": [2.37], "C12–Mo(s)": [2.29]}, "own_bonds_Å": {"C2–C4": 1.46, "C4–C6": 1.45, "C6–C8": 1.44, "C8–C10": 1.44, "C2–C12": 1.45, "C10–C12": 1.45}, "bader_charge_e": -1.02, "bader_charges_e": {"Mo1": -0.11, "C2": -0.21, "C4": -0.23, "C6": -0.18, "C8": -0.16, "C10": -0.16, "C12": -0.18}, "work_function_eV": {"clean": 4.84, "with_it": 3.94}, "d_band_centre_of_the_bonded_atoms_when_clean_eV": -0.21, "largest_move_of_a_slab_atom_Å": 0.2, "wavenumbers_cm-1": "59i 63 107 128 137 224 234 252 293 358 431 528 543 577 660 697 724 775 816 835 864 912 930 970 1079 1091 1117 1276 1309 1346 1350 1371 1395 2973 2976 3048 3058 3070 3083", "structure_Å": "Mo1 0.00 0.00 1.80; C2 5.11 -2.58 2.17; H3 6.13 -2.51 2.55; C4 4.49 -3.90 2.13; H5 5.11 -4.75 2.44; C6 3.07 -4.05 2.35; H7 2.68 -4.97 2.78; C8 2.24 -2.87 2.36; H9 1.21 -2.99 2.70; C10 2.83 -1.56 2.39; H11 2.29 -0.77 2.92; C12 4.27 -1.41 2.31; H13 4.72 -0.52 2.78; Mo(s) -0.74 -1.43 0.03; Mo(s) -1.67 1.18 0.10; Mo(s) 1.96 -1.44 0.19; Mo(s) 1.11 1.16 0.02; Mo(s) 4.70 -1.37 0.07; Mo(s) 5.65 -3.98 0.06; Mo(s) 2.89 -4.01 0.13"}}, "notes_on_the_results": {"doubts": ["Mo(C6H6)* has a ring that lies on the slab, and holds its Mo by only one carbon, so it's well on the way to splitting."]}, "run_times": ["a search for a fragment's poses with the learned potential PET-MAD (77 atoms): 190 s on 16 vCPUs (AMD EPYC).", "a search for a step's saddles with the learned potential PET-MAD, 2 runs (77 atoms): 751 to 1,257 s each on 16 vCPUs (AMD EPYC, Intel Xeon).", "rev-vdW-DF2 search for a saddle and its ends in our DFT code, with the learned potential PET-MAD choosing the steps, 2 runs (77 atoms): 585 to 1,242 s each on 16 vCPUs (AMD EPYC, Intel Xeon).", "rev-vdW-DF2 relaxation of a slab in our DFT code (64 atoms): 29 s on 16 vCPUs (AMD EPYC).", "rev-vdW-DF2 single point on a slab in our DFT code, with a search for lower electronic states, 3 runs (64 to 77 atoms): 19 to 272 s each on 16 vCPUs (AMD EPYC).", "r²SCAN+rVV10 single point on a slab in our DFT code, with a search for lower electronic states, 2 runs (64 to 77 atoms): 123 to 134 s each on 16 vCPUs (AMD EPYC).", "optB88-vdW single point on a slab in our DFT code, with a search for lower electronic states, 2 runs (64 to 77 atoms): 37 to 82 s each on 16 vCPUs (AMD EPYC, Intel Xeon).", "RPBE single point on a slab in our DFT code, with a search for lower electronic states, 2 runs (64 to 77 atoms): 32 to 41 s each on 16 vCPUs (AMD EPYC).", "searches for saddles and their ends with a learned potential, and not DFT (77 atoms): 12 s on one shared H100.", "rev-vdW-DF2 force constants of an adsorbate by finite differences in our DFT code, 3 runs (77 atoms): 584 to 1,039 s each on 16 vCPUs (Intel Xeon)."]}